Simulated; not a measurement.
{"property": "capture of carriers at a defect's level", "host": "wurtzite GaN", "formula": "GaN", "space_group": "P6_3mc", "defect": "Li on a site of Ga", "symbol": "Li_Ga", "level": "(+1/0)", "series": ["Capture at the levels of Li_Ga in wurtzite GaN", "Capture at the (+1/0) level of Li_Ga in wurtzite GaN, alone and with a neighbouring defect", "Capture at the (+1/0) level of defects on a site of Ga in wurtzite GaN", "Capture at the (+1/0) level of Li on a cation's site, in several hosts"], "method": "Every value is calculated by DFT, and not measured, in our plane-wave PAW DFT code. Each is under its method's name: the screened hybrid HSE06; DD-r²SCAN, which is r²SCAN with a share of 1/ε∞ = 0.184 of unscreened exact exchange; the middle-range hybrid HISS; or plain r²SCAN, whose gap is too narrow. The cell has 156 sites, on r²SCAN's lattice, with one mean-value k-point and smooth cutoffs centred on 480 eV (HSE06 and HISS) and 510 eV (DD-r²SCAN and r²SCAN). Each charge's start came from a search of many sites, shapes and spins in r²SCAN and HSE06, on an earlier build. HSE06 relaxed those starts. To find two states that a downhill path joins, one charge's structure is then given the other charge and relaxed. Each method relaxed both states at those spins, and followed each along the line through the minima, with closed shells kept unpolarised. Lower electronic states were searched for at both minima's structures, and not at the other points. The points take a looser SCF tolerance than the default, which moved a test's energy by under 0.2 meV. Where the carrier leaves its orbital on the defect, the difference of the two curves is extended as a straight line. Levels have Kumagai and Oba's correction (Phys. Rev. B 89, 195205), and count from that method's own band edges. The ions beyond the cell are added, as a second vibration that a point charge displaces, to the relaxation energies, Huang–Rhys factors, light, barriers and cross-sections. Cross-sections follow Alkauskas, Yan and Van de Walle (Phys. Rev. B 90, 075202), on each method's anharmonic curves. All take HSE06's electron–phonon coupling with the bands within 26 meV of the edge, uncorrected for the cell's charge, and a point charge's Sommerfeld factor at HSE06's harmonic mean mass. That analysis is by our own code. There is no spin–orbit coupling, dispersion term, vibrational entropy or narrowing of the gap by vibrations.", "lab_check": {"result": "This kind missed most of the marks that were set before it was compared with measurements. Only its levels passed. The figures are HSE06's, mostly for Si, Ge and GaN, and no gate oxide or silicon nitride was checked.", "levels": "Passed in HSE06 and DD-r²SCAN, and missed in the other two. 55 of 57 were found, and missed by 0.13 eV on average (10% of the gap), and by up to 0.67. DD-r²SCAN's missed by 0.13, HISS's by 0.18 and r²SCAN's by 0.28. Differences within a host missed by 0.14 eV, which is 90% of their mean size, though those over 0.2 eV had the right sign in 93% of pairs. The only three in oxides (Ga₂O₃ and ZnO) were all about 0.4 eV too shallow (34 to 71% of their depth). HSE06's gaps of GaN and AlN are 8% too narrow, and the other hybrids' 5 to 16% too wide. Oxides' gaps may be further off.", "relaxation_energies": "Missed. 20 were too large by 0.17 eV on average (53% of the measured mean), as an offset and not a factor, and the other hybrids' were larger still. In GaN about 0.07 eV of that comes from how the measured ones are defined. Changes within a host were good to 28%, and those over 0.1 eV had the right sign in 96% of pairs. Ten phonon energies were 37% too low, largely as they leave out the ions beyond the cell.", "light": "Missed. All 16 energies were too low, by 0.45 eV on average (17%; DD-r²SCAN's missed by 12% and HISS's by 11%) and by up to 1.3 in ZnO, though changes over 0.2 eV within a host all had the right sign. Ten widths in GaN were within 11% on average, but their order was unreliable.", "cross_sections": "Missed badly. 30 of 44 got a value. The 16 that release under three times their relaxation energy were off by a median factor of 10, and by up to 10⁵. The other 14 were off by a median factor of about 6,000, and by up to 10¹⁰ or more, nearly all too low, as were all 7 at attractive centres.", "barriers": "Missed. The cross-sections' own had a value for only 11, which missed by 0.02 eV on average, or as much as their size. Of the 16 classical barriers on the curves, 8 were under 0.1 eV, and the rest were 0.12 to 2.3 eV. So a high barrier or a small cross-section here doesn't show that the real capture is slow."}, "known_error": "A random sample, of 69 levels of 25 defects, was repeated in HSE06 in a cell about twice as large, at one k-point. In gaps over 2 eV the levels moved by 0.3% of the gap on average, the relaxation energies by 1.5% of their mean and the barriers by 5% of theirs. In narrower gaps those were 1.3%, 7% and 27%, the last mostly in a few cases. Cross-sections typically moved under twofold, but at worst by over 10⁵ (in Ge). By the later, fuller set of those repeats, about one in nine distances between the minima, and one in seven Huang–Rhys factors, moved by 10% or more. Searching 26 crossings in all coordinates changed their barriers by about 20% of their mean, and lowered 5 by over 0.1 eV. In a small cell, VASP's HSE06 repeated 172 sums of the two relaxation energies to 0.3% of their mean in the wider gaps, and to 0.5% in the narrower. In one more it ended in another electronic state, and was 55% higher. A barrier that rests on an extended curve is rough. Searching 61 defects again, with three times the random moves, found a lower state at 7 of their 183 stable charges (4%).", "definitions": "Q is the mass-weighted distance along the straight line from the higher charge's minimum (x = 0) to the lower's (x = 1). A charge's relaxation energy is its energy at the other's structure above its own minimum. Its phonon energy is from the cell's curvature along Q about that minimum, and its Huang–Rhys factor counts the phonons in its relaxation. A barrier on the curves is the least classical energy at which the two states meet, with the carrier at its band's edge. Tunnelling or a crossing off the line can make a real activation energy far lower, and a repulsive centre's field adds to it. Marcus's is (released − λ)²/4λ, for the mean relaxation energy λ, where the two are within twofold. A capture is inverted if it releases more than the final charge's relaxation energy. Light's energies are vertical ones, between the level and that band's edge. They're given where they lie in the gap and both charges keep the carrier on the defect, and don't show that it glows. A width is at half height, for a Gaussian. It takes one vibration along the line for all those in the cell, and so is narrower than they would give wherever soft and stiff ones both take part. A cross-section is for direct capture by many phonons alone, into one final structure, and is the coefficient over √(3kT/m), with the density-of-states mass. It leaves out capture through excited or hydrogen-like states, other vibrations, Auger capture and light, so a real one can be far larger. The carrier is taken to be in its band, though many oxides trap holes by themselves. A host's atom between the sites, with an empty site beside it, has sometimes just swung aside by about 1 Å, with its bonds whole. A small v is a vacancy.", "notes_with_values_in_HSE06_unless_they_name_another_method": ["Some of these results are doubtful; see the notes after them."], "band_gap_eV": {"HSE06": 3.21, "DD-r²SCAN": 3.69, "HISS": 4.06, "r²SCAN": 2.36}, "level_above_valence_band_eV": {"HSE06": 0.07, "DD-r²SCAN": 0.33, "HISS": 0.41, "r²SCAN": -0.11}, "distance_between_the_minima_u½Å": {"HSE06": 1.7, "DD-r²SCAN": 1.81, "HISS": 1.93, "r²SCAN": 0.73}, "longest_move_of_an_atom_Å": {"HSE06": 0.16, "DD-r²SCAN": 0.15, "HISS": 0.16, "r²SCAN": 0.09}, "part_of_each_relaxation_energy_from_ions_beyond_the_cell_eV": 0.14, "states": [{"charge": 1, "net_spin_μB": 3, "structure_in_HSE06": "One Li lies on a 4-fold site of Ga, with 4 N at 1.95 to 2.20 Å.", "relaxation_is_a_rough_one_from_an_extended_curve_in": "HSE06, DD-r²SCAN, HISS and r²SCAN", "relaxation_energy_eV": {"HSE06": 0.46, "DD-r²SCAN": 0.58, "HISS": 0.74, "r²SCAN": 0.19}, "phonon_energy_meV": {"HSE06": 32, "DD-r²SCAN": 34, "HISS": 36, "r²SCAN": 25}, "Huang_Rhys_factor": {"HSE06": 11.0, "DD-r²SCAN": 14.0, "HISS": 18.0, "r²SCAN": 3.3}}, {"charge": 0, "net_spin_μB": 2, "structure_in_HSE06": "One Li lies on a 4-fold site of Ga, with 4 N at 1.91 to 2.33 Å.", "relaxation_energy_eV": {"HSE06": 0.51, "DD-r²SCAN": 0.63, "HISS": 0.83, "r²SCAN": 0.22}, "phonon_energy_meV": {"HSE06": 39, "DD-r²SCAN": 40, "HISS": 42, "r²SCAN": 37}, "Huang_Rhys_factor": {"HSE06": 11.0, "DD-r²SCAN": 14.0, "HISS": 18.0, "r²SCAN": 3.6}}], "electron_capture": {"reaction": "Li_Ga(+1) + e⁻ → Li_Ga(0)", "centre": "attractive", "energy_released_eV": {"HSE06": 3.14, "DD-r²SCAN": 3.36, "HISS": 3.64, "r²SCAN": 2.48}, "barrier_rests_on_an_extended_curve_in": "DD-r²SCAN, HISS and r²SCAN", "barrier_on_the_curves_eV": {"HSE06": "not found, as the level stops moving", "DD-r²SCAN": "over 2.5", "r²SCAN": "over 2.5"}, "Marcus's_barrier_eV": {"HSE06": "over 2.5", "DD-r²SCAN": "over 2.5", "HISS": "over 2.5", "r²SCAN": "over 2.5"}, "emitted_light_eV": {"HSE06": 2.63, "DD-r²SCAN": 2.73, "HISS": 2.81, "r²SCAN": 2.26}, "its_width_at_0_K_eV": {"HSE06": 0.29, "HISS": 0.45}, "doubts_on_the_cross_section": "The coupling along the line is very weak, as it is where symmetry forbids it, so other vibrations, or a band just past the edge, may carry the capture. An attractive centre often captures much faster through its hydrogen-like states.", "direct_multiphonon_cross_section_at_300_K_cm²": {"DD-r²SCAN": "under 1e-24", "HISS": "under 1e-24", "r²SCAN": "under 1e-24"}, "in_HSE06": {"coupling_eV_per_u½Å": 0.0022, "coupling_taken_at": "Li_Ga(+1)", "Sommerfeld_factor_at_300_K": 7.4}}, "hole_capture": {"reaction": "Li_Ga(0) + h⁺ → Li_Ga(+1)", "centre": "neutral", "energy_released_eV": {"HSE06": 0.07, "DD-r²SCAN": 0.33, "HISS": 0.41, "r²SCAN": -0.11}, "barrier_rests_on_an_extended_curve_in": "HSE06, DD-r²SCAN and HISS", "barrier_on_the_curves_eV": {"HSE06": 0.09, "DD-r²SCAN": 0.03, "HISS": 0.04}, "Marcus's_barrier_eV": {"HSE06": 0.09, "DD-r²SCAN": 0.03, "HISS": 0.04, "r²SCAN": 0.12}, "absorbed_light_that_frees_the_carrier_eV": {"HSE06": 0.58, "DD-r²SCAN": 0.96, "HISS": 1.24, "r²SCAN": 0.11}, "direct_multiphonon_cross_section_at_300_K_cm²": {"HSE06": 9.7e-16, "DD-r²SCAN": 1.5e-14, "HISS": 9.1e-15}, "its_range_among_the_hybrids_in_decades": 1.2, "in_HSE06": {"coupling_eV_per_u½Å": 0.062, "coupling_taken_at": "Li_Ga(+1)", "Sommerfeld_factor_at_300_K": 1.0, "coefficient_at_300_K_cm³_per_s": 9.7e-09, "cross_section_cm²": {"150 K": 3.5e-16, "450 K": 1.6e-15}, "its_activation_energy_near_300_K_eV": 0.04}}, "agreement_between_methods": {"the_level_lies": {"in the gap's lower half": "HSE06, DD-r²SCAN and HISS", "outside the gap": "r²SCAN"}, "the_lower_barrier_on_the_curves_is": {"the hole's": "DD-r²SCAN, HISS and r²SCAN"}, "the_electron's_capture_is": {"inverted": "HSE06, DD-r²SCAN, HISS and r²SCAN"}, "the_hole's_capture_is": {"not inverted": "HSE06, DD-r²SCAN, HISS and r²SCAN"}, "range_of_λ_among_the_hybrids_as_percent_of_its_mean": 48}, "atoms_in_HSE06": {"orbital_that_takes_the_carrier": "By Löwdin's projections at x = 0.5 and one k-point, which can make like atoms differ, it has 42% on N2 (mostly p), 11% on N1 (mostly p) and 6% on N5 (mostly p), and 11% on the half of the atoms that is furthest from the defect.", "bonds_and_near_distances_that_change_most_Å_from_+1_to_0": ["N2–Li1 2.138 → 1.910", "N4–Li1 2.203 → 2.327", "N3–Li1 2.144 → 2.262", "N2–Ga3 1.953 → 1.887", "N2–Ga1 1.963 → 1.909", "N2–Ga2 1.952 → 1.901"], "columns": "atom | place at x = 0, in Å from the defect's middle | move to x = 1, in Å | moments at x = 0 and 1, in μB | Bader charges likewise", "nearest_atoms": ["Li1 | 0.00 0.00 0.00 | 0.01 -0.13 -0.09 | 0.07 0.04 | 0.89 0.88", "N1 | -1.61 -0.93 -0.58 | -0.05 -0.01 -0.01 | 0.13 0.05 | -1.70 -1.74", "N2 | 1.77 -1.01 -0.65 | -0.10 0.08 0.06 | 0.66 0.05 | -1.34 -1.74", "N3 | 0.01 2.04 -0.65 | 0.00 0.02 -0.01 | 0.67 0.69 | -1.33 -1.30", "N4 | 0.01 0.00 2.20 | 0.00 0.00 0.03 | 0.66 0.69 | -1.34 -1.31", "Ga1 | 1.60 -0.92 -2.60 | 0.01 0.01 0.11 | 0.02 0.00 | 1.69 1.68", "Ga2 | 1.59 -2.82 0.07 | 0.01 0.09 -0.03 | 0.02 0.00 | 1.69 1.69", "Ga3 | 3.24 0.04 0.08 | -0.05 -0.06 -0.04 | 0.02 0.00 | 1.69 1.69", "N5 | 4.78 -0.92 -0.59 | 0.03 0.01 0.01 | 0.06 0.00 | -1.66 -1.69"]}, "curves_in_HSE06": {"columns": "x | Q in u½Å | the cell's energy in eV above its own minimum, of Li_Ga(+1) | of Li_Ga(0). Brackets mark a point that the curve leaves out, as one charge's electrons are changing their state there or before it, and a dash one that wasn't obtained.", "points": ["-2.59 | -4.40 | 2.568 | –", "-1.89 | -3.21 | 1.393 | (1.894)", "-1.24 | -2.11 | 0.603 | 1.074", "-0.65 | -1.11 | 0.163 | 0.604", "0.00 | 0.00 | 0.000 | 0.367", "0.25 | 0.43 | 0.021 | 0.252", "0.50 | 0.85 | 0.077 | 0.122", "0.75 | 1.28 | (0.140) | 0.032", "1.00 | 1.70 | (0.187) | 0.000", "1.53 | 2.60 | (0.389) | 0.157", "2.02 | 3.44 | (0.854) | 0.617", "2.51 | 4.27 | (1.648) | 1.416", "3.01 | 5.13 | (2.839) | 2.614"]}, "host_crystal": {"primitive_cell_Å": ["3.1839 0.0000 0.0000", "-1.5920 2.7574 0.0000", "0.0000 0.0000 5.1846"], "supercell_matrix": [[3, -1, 1], [-2, -3, 2], [1, -2, -2]], "nearest_image_Å": 12.6, "means_over_directions_in_r²SCAN": {"optical_permittivity": 5.43, "static_permittivity": 9.95, "mean_longitudinal_optical_phonon_meV": 91}, "masses_of_one_band_and_valley_in_HSE06": {"electron": {"density_of_states": 0.2, "harmonic_mean": 0.2}, "hole": {"density_of_states": 1.4, "harmonic_mean": 0.51}}}, "notes_on_the_results": {"notes_with_values_in_HSE06_unless_they_name_another_method": ["The search for starts, in HSE06 or r²SCAN, met a state well under its own lowest Li_Ga(+1), at this charge or another, in which the host had rearranged further or another defect had formed. That state wasn't taken as a start.", "In the search for starts Li_Ga(+1) had another spin within 0.1 eV, so its spin is undecided.", "In HSE06 the level stops moving along the line before it reaches the conduction band. An excited state, which an extended curve may follow, or other motions could still take it there, so this doesn't show that electrons are captured slowly.", "In HSE06 the carrier moves to other atoms on the way to the conduction band, and the curves follow it. Its first orbital might still reach the band.", "In DD-r²SCAN the carrier changes its orbital on the defect between the minima. The curves keep to one orbital, so barriers beyond that change are less sure.", "In r²SCAN the level lies outside the gap, so one of the two charges would give up its carrier to a band.", "In r²SCAN the curves leave out one or more points at or between the minima, from where the energy or slope breaks from their trend, so barriers beyond that are less sure."]}, "run_times": ["HSE06 relaxation and search for lower electronic states in our DFT code, 3 runs (156 atoms): 24 to 40 s each on one H200.", "HSE06 in our DFT code: both charges' relaxations, the points of both curves, and the searches for lower electronic states (156 atoms): 214 s on one H200.", "HSE06 relaxation of the perfect supercell, and band edges in the primitive cell, in our DFT code (156 atoms): 19 s on one H200.", "HSE06 electron–phonon couplings with the band edges in our DFT code (156 atoms): 81 s on one H200.", "DD-r²SCAN in our DFT code: both charges' relaxations, the points of both curves, and the searches for lower electronic states (156 atoms): 295 s on one H200.", "DD-r²SCAN relaxation of the perfect supercell, and band edges in the primitive cell, in our DFT code (156 atoms): 17 s on one H200.", "HISS in our DFT code: both charges' relaxations, the points of both curves, and the searches for lower electronic states (156 atoms): 272 s on one H200.", "HISS relaxation of the perfect supercell, and band edges in the primitive cell, in our DFT code (156 atoms): 28 s on one H200.", "r²SCAN in our DFT code: both charges' relaxations, the points of both curves, and the searches for lower electronic states (156 atoms): 881 s on 32 vCPUs (AMD EPYC).", "r²SCAN relaxation of the perfect supercell, and band edges in the primitive cell, in our DFT code (156 atoms): 12 s on one H200."]}